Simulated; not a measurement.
{"formula": "LiFePO4", "space_group": "Pnma", "property": "the electronic and static permittivities, Born charges and optical vibrations at Γ", "method": {"name": "the dielectric response, starting from the crystal as relaxed in HSEsol", "program": "our DFT code", "run_in": "HSEsol", "as_run": ["Our DFT code calculated the response to a field and the vibrations at Γ by perturbation theory in HSEsol, for the relaxed crystal, in its magnetic order. The force constants come from a coarser k-mesh than usual, on which soft polar vibrations come out too soft."], "by_quantity": ["birefringence: HSEsol, of the electrons alone, at long wavelengths; in size", "refractive index: HSEsol, of the electrons alone, at long wavelengths"], "in_general": "Perturbation theory gives the electronic permittivity and, except in most magnets, the Born charges. Where it can't take the ground state's functional, another stands in. Harmonic vibrations give the ions' part. Against measurements, r²SCAN's electronic permittivity was typically 5% off (HSE06's 2%), at worst 31% high or 66% low, and the top frequency 3%. Across 120 crystals, r²SCAN's static permittivity was typically 4% off below 20, and 21% above. Our DFT code gives the electrons' response and force constants. A repeat uses VASP. Our own scripts take slopes where runs give only forces or Berry phases, impose symmetry and sum rules, find the modes, and apply Gonze and Lee's formulas."}, "caution": "Some of these results are doubtful; see the notes after them.", "structure": {"cell": {"a": 10.218, "b": 5.95, "c": 4.647}, "sites": [["Li", "4a", 0, 0, 0], ["Fe", "4c", 0.2187, 0.25, 0.4748], ["P", "4c", 0.4054, 0.25, 0.9201], ["O", "4c", 0.0438, 0.25, 0.7074], ["O", "4c", 0.4046, 0.25, 0.2464], ["O", "8d", 0.1662, 0.5454, 0.2871]], "relaxed_in": "HSEsol", "starting_structure": "a measured one from the Crystallography Open Database"}, "values": {"electronic_permittivity": 2.97, "static_permittivity": 8.2, "refractive_index": 1.722, "birefringence": 0.01, "lowest_optical_vibration_at_Γ_in_cm⁻¹": 85, "highest_vibration_at_Γ_without_the_longitudinal_shift_in_cm⁻¹": 1163, "highest_vibration_at_Γ_with_the_longitudinal_shift_in_cm⁻¹": 1197}, "notes_on_the_results": {"notes": ["Our DFT code calculated the response to a field and the vibrations at Γ by perturbation theory in HSEsol, for the relaxed crystal, in its magnetic order. The force constants come from a coarser k-mesh than usual, on which soft polar vibrations come out too soft.", "Electronic permittivity ε∞, with the ions held: 2.96 along a, 2.98 along b and 2.95 along c, with a mean of 2.97. Well below the gap and above the vibrations, the mean gives a refractive index of 1.722, and the birefringence is 0.010.", "Born charges in e, as means over directions: Li +1.12 (principal values +0.85, +1.16 and +1.34), Fe +2.36 (principal values +2.04, +2.46 and +2.57), P +3.51, O1 −1.71 (principal values −2.43, −1.40 and −1.30), O2 −1.66 (principal values −2.39, −1.37 and −1.22), O3 −1.81 (principal values −2.54, −1.68 and −1.20).", "Static permittivity, with the ions free and the cell held: 8.66 along a, 8.11 along b and 7.81 along c, with a mean of 8.19. Of the 5.23 that the ions add to the mean, 1.20 comes from the vibration at 233 cm⁻¹ (kinetic energy 52% Li, 26% O and 15% Fe) and 0.54 from that at 358 cm⁻¹ (49% Li and 41% O). The lowest vibration that adds 0.1 or more is at 192 cm⁻¹ (52% Li and 45% O), and adds 0.19. The polar vibrations' mean frequency, weighted by what each adds and taken over inverse squares, is 273 cm⁻¹.", "Optical vibrations at Γ, without the longitudinal shift, run from 85 to 1163 cm⁻¹, and number 81. The lowest one's kinetic energy is 44% O, 23% P, 22% Fe and 10% Li, and the highest one's 56% O and 42% P. With the field that a long polar wave brings, the highest frequency in any direction is 1197 cm⁻¹."]}, "run_times": {"this_calculation": ["Our DFT code, HSEsol DFPT Γ-point phonons with their ground state (28 atoms, 18 k-points, spin-polarised): 87 min on 32 vCPUs (AMD EPYC).", "Our DFT code, HSEsol single point (28 atoms, 36 k-points, spin-polarised): 4.4 min on 16 vCPUs (AMD EPYC).", "Our DFT code, HSEsol DFPT permittivity and Born charges with their ground state (28 atoms, 36 k-points, spin-polarised): 33 min on 32 vCPUs (AMD EPYC).", "Together these used 65 vCPU-hours."]}}